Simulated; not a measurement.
{"guest": "Mn", "face": "Ru(10-11)", "about": "Mn in place of Ru, from the face inwards. That bears on whether it gathers at the face of a growing film of Ru, or is buried in it. The face was cut from the crystal with a = 2.71, c = 4.28 Å.", "method": "Plane-wave PAW DFT in VASP 6.6.1, with its usual datasets at 450 eV. rev-vdW-DF2 made the structures, from the proposals of the learned potential PET-MAD. RPBE, BEEF-vdW and r²SCAN+rVV10 are single points on those, with all lengths scaled to each one's own lattice. The face is an ideal one, in a small cell with no other defect, and energies are electronic unless they say otherwise. The slab is Ru60, 10.5 Å thick with its lowest 20 atoms held, in a cell of 0.66 nm² by 24.1 Å. Its k-mesh is 3×3 for structures and 4×4 shifted for energies, which are extrapolated from a Gaussian smearing of 0.2 eV, and have a dipole correction. The guest's runs have spin, starting with a moment on the guest or from another method's orbitals, and rev-vdW-DF2's nonlocal term has its form for spin. Against rev-vdW-DF2's, lengths are +0.9% in RPBE, +0.8% in BEEF-vdW, -0.3% in r²SCAN+rVV10. The guest is counted from a free Mn atom, in the gas, and the atom that it replaces from solid Ru.", "search": "One Ru atom was replaced in each of 4 of its planes. At each site, PET-MAD relaxed 32 starts up to 1.5 Å off the site, and DFT the lowest one or two that stayed within 2.4 Å of it and left the other atoms on theirs. Any structure in which whole planes of the film had slid was set aside, even if lower, since these values are for the unfaulted film. The guest may be lower between the atoms, on top of the face, or where a neighbour has filled the site, none of which is sought here, and nor is any barrier.", "known_errors": ["Our check against measurements, mostly quoted ones, had only lone atoms in pure metals, with no halogen and only two on a lattice site. It added the interstitials' zero-point energies. For the deepest H's energy against the enthalpy of solution in the bulk, in 14 cases (H), rev-vdW-DF2 was off by a mean 0.11 eV (24% of their mean size), and by 21% in the changes between them, which met our mark. The first figure is 42% in RPBE, 52% in BEEF-vdW and 23% in r²SCAN+rVV10. For the face's state against the deepest, beside the enthalpy of segregation, in 15 cases (C, S, Si and H), rev-vdW-DF2 was off by a mean 0.29 eV (23% of their mean size), and by 56% in the changes between them, which missed our mark. The first figure is 25% in RPBE, 25% in BEEF-vdW and 30% in r²SCAN+rVV10. Those on a lattice site were off by 0.70 eV (50%) and 0.75 eV (79%), against measurements that we had marked beforehand as weak.", "In random samples, the differences between a case's states and tops moved by a mean 0.01 eV (1% of their mean size) and at most 0.10 eV, in 174 cases, with two more k-points each way in rev-vdW-DF2. Lone atoms' formation energies then moved by a mean 0.01 eV (1% of their mean size) and at most 0.14 eV, in 171 cases. The Bader charges' grid wasn't tested.", "Our DFT code, a second code with its own datasets, differed on the energies between states and tops by a mean 0.02 eV (1% of their mean size) and at most 0.14 eV, in 122 cases, and in r²SCAN+rVV10 by a mean 0.02 eV (1% of their mean size) and at most 0.15 eV, in 122 cases. It didn't repeat the formation energies.", "On lattice sites, a larger slab moved those differences in rev-vdW-DF2 by a mean 0.11 eV (13% of their mean size) and at most 0.53 eV, in 18 cases, and the formation energies by a mean 0.09 eV (5% of their mean size) and at most 0.59 eV, in 20 cases.", "Between the atoms, a larger slab moved those differences in rev-vdW-DF2 by a mean 0.08 eV (4% of their mean size) and at most 0.37 eV, in 9 cases, and the formation energies by a mean 0.05 eV (4% of their mean size) and at most 0.20 eV, in 9 cases.", "With three times the starts, on the same potential, 1 of 119 states and 1 of 15 tops were new or over 0.05 eV lower."], "sites": [{"site_under_the_outermost_atoms_Å": 0.0, "the_guest_lies": "in the site", "formation_energy_eV": {"rev-vdW-DF2": -4.19, "RPBE": -3.61, "BEEF-vdW": -3.7, "r²SCAN+rVV10": -4.16, "range": "0.58 eV, 15% of their mean size", "signs": "agree"}, "energy_over_that_at_4.4_Å_eV": {"rev-vdW-DF2": -0.31, "RPBE": -0.4, "BEEF-vdW": -0.4, "r²SCAN+rVV10": -0.75, "range": "0.44 eV, 95% of their mean size", "signs": "agree"}, "in_rev-vdW-DF2": {"move_off_the_site_Å": 0.11, "height_over_the_clean_face's_outermost_atoms_Å": 0.08, "nearest_neighbours_Å": {"Ru": [2.64, 2.65, 2.67, 2.67, 2.69, 2.69, 2.72, 2.72]}, "bader_charge_e": 0.52, "largest_move_of_a_film_atom_Å": 0.03, "change_of_the_cell's_moment_μB": 2.8, "it_and_its_neighbours_Å": "Mn 0.00 0.00 0.08; Ru 1.53 2.12 -0.29; Ru -0.69 -0.96 -2.28; Ru -0.24 -2.63 -0.30; Ru -2.42 -1.06 -0.30; Ru 1.73 0.07 -1.97; Ru -0.48 1.66 -1.97; Ru -2.25 1.53 0.00; Ru 2.16 -1.64 0.00"}}, {"site_under_the_outermost_atoms_Å": 0.3, "the_guest_lies": "in the site", "formation_energy_eV": {"rev-vdW-DF2": -4.06, "RPBE": -3.47, "BEEF-vdW": -3.56, "r²SCAN+rVV10": -3.92, "range": "0.59 eV, 16% of their mean size", "signs": "agree"}, "energy_over_that_at_4.4_Å_eV": {"rev-vdW-DF2": -0.18, "RPBE": -0.25, "BEEF-vdW": -0.26, "r²SCAN+rVV10": -0.5, "range": "0.32 eV, 108% of their mean size", "signs": "agree"}, "in_rev-vdW-DF2": {"move_off_the_site_Å": 0.03, "height_over_the_clean_face's_outermost_atoms_Å": -0.29, "nearest_neighbours_Å": {"Ru": [2.61, 2.61, 2.62, 2.62, 2.65, 2.67, 2.67, 2.71, 2.71]}, "bader_charge_e": 0.5, "largest_move_of_a_film_atom_Å": 0.04, "change_of_the_cell's_moment_μB": 2.4, "it_and_its_neighbours_Å": "Mn 0.00 0.00 -0.29; Ru -1.97 -0.42 -1.95; Ru 0.22 -2.00 -1.95; Ru 0.24 2.59 0.00; Ru 2.38 1.05 0.00; Ru -1.54 -2.14 0.00; Ru 1.76 0.14 -2.30; Ru -0.42 1.71 -2.30; Ru 2.23 -1.54 -0.29; Ru -2.17 1.62 -0.29"}}, {"site_under_the_outermost_atoms_Å": 2.3, "the_guest_lies": "in the site", "formation_energy_eV": {"rev-vdW-DF2": -4.02, "RPBE": -3.32, "BEEF-vdW": -3.42, "r²SCAN+rVV10": -3.48, "range": "0.70 eV, 20% of their mean size", "signs": "agree"}, "energy_over_that_at_4.4_Å_eV": {"rev-vdW-DF2": -0.14, "RPBE": -0.11, "BEEF-vdW": -0.11, "r²SCAN+rVV10": -0.07, "range": "0.07 eV, 65% of their mean size", "signs": "agree"}, "in_rev-vdW-DF2": {"move_off_the_site_Å": 0.02, "height_over_the_clean_face's_outermost_atoms_Å": -2.26, "nearest_neighbours_Å": {"Ru": [2.46, 2.59, 2.59, 2.6, 2.6, 2.64, 2.66, 2.66, 2.69, 2.69, 2.74, 2.74]}, "bader_charge_e": 0.49, "largest_move_of_a_film_atom_Å": 0.06, "change_of_the_cell's_moment_μB": 0.5, "it_and_its_neighbours_Å": "Mn 0.00 0.00 -2.26; Ru 0.63 0.88 -0.05; Ru 0.44 -1.67 -0.34; Ru -1.73 -0.11 -0.34; Ru 0.20 2.57 -1.97; Ru 2.37 1.01 -1.97; Ru -1.53 -2.13 -1.98; Ru 0.22 -1.99 -4.01; Ru -1.95 -0.42 -4.01; Ru -2.19 1.56 -2.29; Ru 2.18 -1.58 -2.29; Ru 1.75 0.13 -4.37; Ru -0.44 1.70 -4.37"}}, {"site_under_the_outermost_atoms_Å": 4.4, "the_guest_lies": "in the site", "formation_energy_eV": {"rev-vdW-DF2": -3.88, "RPBE": -3.21, "BEEF-vdW": -3.31, "r²SCAN+rVV10": -3.41, "range": "0.67 eV, 19% of their mean size", "signs": "agree"}, "in_rev-vdW-DF2": {"move_off_the_site_Å": 0.02, "height_over_the_clean_face's_outermost_atoms_Å": -4.39, "nearest_neighbours_Å": {"Ru": [2.61, 2.61, 2.62, 2.62, 2.62, 2.63, 2.68, 2.68, 2.69, 2.69, 2.73, 2.73]}, "bader_charge_e": 0.47, "largest_move_of_a_film_atom_Å": 0.05, "change_of_the_cell's_moment_μB": 0.9, "it_and_its_neighbours_Å": "Mn 0.00 0.00 -4.39; Ru -1.96 -0.43 -6.07; Ru 0.22 -1.99 -6.07; Ru 0.64 0.88 -2.00; Ru 0.21 2.59 -4.03; Ru 2.39 1.02 -4.03; Ru -1.52 -2.12 -4.04; Ru 1.75 0.12 -6.41; Ru -0.44 1.69 -6.41; Ru -2.19 1.57 -4.38; Ru 2.18 -1.58 -4.38; Ru 0.43 -1.71 -2.30; Ru -1.76 -0.14 -2.30"}}], "run_times": ["rev-vdW-DF2 single points on a crystal at several volumes in VASP (2 atoms): 370 s on 16 vCPUs (AMD EPYC).", "RPBE single points on a crystal at several volumes in VASP (2 atoms): 45 s on 16 vCPUs (AMD EPYC).", "BEEF-vdW single points on a crystal at several volumes in VASP (2 atoms): 384 s on 16 vCPUs (AMD EPYC).", "r²SCAN+rVV10 single points on a crystal at several volumes in VASP (2 atoms): 132 s on 16 vCPUs (AMD EPYC).", "a search with the learned potential PET-MAD, 5 runs (60 atoms): 32 to 64 s each on 16 vCPUs (AMD EPYC, Intel Xeon).", "rev-vdW-DF2 relaxation of a slab in VASP, with the learned potential PET-MAD choosing the steps, 6 runs (60 atoms): 1,399 to 5,229 s each on 16 vCPUs (AMD EPYC, Intel Xeon).", "rev-vdW-DF2 single point on a slab in VASP, with Bader's charges by critic2, 5 runs (60 atoms): 1,082 to 3,241 s each on 16 vCPUs (AMD EPYC, Intel Xeon).", "RPBE, BEEF-vdW and r²SCAN+rVV10 single points on a slab in VASP, 5 runs (60 atoms): 4,586 to 12,760 s each on 16 vCPUs (AMD EPYC, Intel Xeon).", "rev-vdW-DF2 test for spin in VASP (60 atoms): 2,128 s on 16 vCPUs (Intel Xeon).", "rev-vdW-DF2 relaxation of a molecule, and its single points in four functionals, in VASP, 2 runs (1 to 2 atoms): 132 to 882 s each on 16 vCPUs (AMD EPYC)."]}